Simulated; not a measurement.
{"formula": "LaLuO3", "space_group": "Pnma", "property": "surface energy and band edges", "of": {"face": "(0 0 1)", "termination": "2 O, with O at 0.44 Å beneath it as cut"}, "method": {"name": "r²SCAN on a slab, with HSE06 for the band edges that are marked so", "program": "dft", "known_error": "In our tests on ten faces, ionisation energies were on average 0.4 eV off in HSE06 and 0.8 in r²SCAN, and up to 1.1 and 1.7 too low (MgO), and seven faces' affinities 0.3 and 0.4 eV off on average, and up to 0.9 and 1.2; the surface energy is untested."}, "notes": ["The band edges are the crystal's own, and leave out the face's states in the gap.", "The cut breaks 11.9 La–O (2.37 to 2.76 Å) and 8.0 Lu–O (2.20 Å) bonds per nm², for the two new faces together.", "The slab is bare and stoichiometric. A learned potential (PET-OMat) chose its cut and starting positions, from which r²SCAN relaxed it, with its middle held. A reconstruction may have been missed.", "The remaining notes are on the crystal's structure and ground state.", "The gap in r²SCAN is typically 20 to 30% too narrow, by our tests."], "structure": {"cell": {"a": 6.007, "b": 8.373, "c": 5.819}, "sites": [["La", "4c", 0.049, 0.25, 0.4856], ["Lu", "4a", 0, 0, 0], ["O", "4c", 0.4496, 0.25, 0.6199], ["O", "8d", 0.1964, 0.5637, 0.6947]], "relaxed_in": "r²SCAN", "starting_structure": "a calculated one from the Materials Project", "slab": {"atoms": 60, "thickness_A": 17.5, "surface_cell": {"a": 6.01, "b": 8.37, "gamma": 90.0}}}, "values": {"surface_energy_J_per_m2": 1.31, "ionisation_energy_eV": 5.07, "electron_affinity_eV": 0.42, "ionisation_energy_hse06_eV": 5.92, "electron_affinity_hse06_eV": -0.44, "gap_at_face_eV": 3.45, "empty_surface_states_below_conduction_bottom_eV": 1.2, "tensile_surface_stress_averaged_over_directions_N_per_m": 1.3, "outer_atoms_move_out_from_slab_middle_A": {"O": -0.35}}, "ground_state": {"method": "r²SCAN", "program": "dft", "energy_above_hull_meV_per_atom": 0, "magnetic_order": "none"}, "run_times": {"this_property": ["The learned potential PET-OMat, first guess at the structure, which DFT may not use (20 atoms): 8 s on 4 vCPUs (AMD EPYC).", "The learned potential PET-OMat, screening and relaxations of candidate slabs, 4 runs (at most 128 atoms): from 69 s (1 face) to 7.0 min (14 faces) on 16 vCPUs, summing to 11 min.", "r²SCAN relaxation in a fixed cell, 6 runs (cell with vacuum): from 45 s (40 atoms, 6 k-points, 3 steps) to 6.8 min (60 atoms, 6 k-points, 6 steps) on 16 vCPUs (AMD EPYC), summing to 21 min.", "r²SCAN single point, 8 runs: from 17 s (20 atoms, 60 k-points) to 2.2 min (40 atoms, 12 k-points, cell with vacuum) on 4 vCPUs (AMD EPYC), summing to 8.9 min.", "r²SCAN single point, 7 runs: from 35 s (20 atoms, 720 k-points) to 9.4 min (60 atoms, 90 k-points, cell with vacuum) on 16 vCPUs (AMD EPYC), summing to 19 min.", "r²SCAN single point with band energies, 3 runs (60 atoms, cell with vacuum): from 3.5 min (16 k-points, bands at 22 k-points) to 5.4 min (12 k-points, bands at 22 k-points) on 16 vCPUs (AMD EPYC), summing to 13 min.", "r²SCAN single point with band energies, 2 runs (20 atoms, 24 k-points, bands at 1 k-point): 24 s each on 4 vCPUs (AMD EPYC).", "HSE06 single point with band energies (20 atoms, 24 k-points, bands at 1 k-point): 78 s on 16 vCPUs (AMD EPYC).", "HSE06 single point, 3 runs (40 atoms, cell with vacuum): from 9.2 min to 15 min (both of those: 6 k-points) on 16 vCPUs (AMD EPYC), summing to 34 min.", "Together these used 27 vCPU-hours.", "These runs were for 4 cuts of its faces together."]}}